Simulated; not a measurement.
{"formula": "SrSF", "space_group": "C2/m", "property": "refractive index and optical absorption", "method": {"name": "r²SCAN by independent particles, moved to HSE06's gap, without excitons, local fields, phonons or spin–orbit coupling", "program": "dft", "known_error": "In our tests on 54 crystals with direct gaps over 1.2 eV, it missed the refractive index measured below the gap by 3% on average, while Abbe numbers were about a quarter too high, and absorption near the edge was often only half the measured."}, "notes": ["Local fields, which are strong in a molecule or a molecular ion, would lower the index most along its bonds, and can halve the birefringence.", "The onsets share the error of HSE06's gap. In our tests on 150 semiconductors to which it gave 1 to 4 eV, HSE06 missed the measured gap by 0.3 eV on average, and was up to about 1 eV too narrow in ionic ones.", "Coordinates of k are in the reciprocal axes of the conventional cell.", "The remaining notes are on the crystal's structure and ground state.", "The gap in r²SCAN is typically 20 to 30% too narrow, by our tests."], "structure": {"cell": {"a": 5.753, "b": 5.816, "c": 7.223, "beta": 103.77}, "sites": [["Sr", "4i", 0.2017, 0, 0.7971], ["S", "4i", 0.3629, 0, 0.3747], ["F", "4g", 0, 0.2409, 0]], "relaxed_in": "r²SCAN", "starting_structure": "a guess, made by putting other elements into another crystal's structure, and relaxing or resizing it with learned potentials"}, "values": {"refractive_index_at_long_wavelengths": 1.89, "electronic_permittivity": 3.59, "refractive_index_at_589_nm": 1.94, "refractive_index_at_589_nm_by_polarisation": {"along b": 1.85, "at 31° from c": 1.88, "at 45° from a": 2.06}, "birefringence_at_long_wavelengths": 0.194, "birefringence_at_589_nm": 0.211, "abbe_number": 30, "onset_of_direct_absorption_at_1_per_μm_eV": 4.0, "onset_above_band_gap_eV": 0.07, "onset_of_direct_absorption_at_10_per_μm_eV": 4.36, "direct_absorption_at_589_nm_per_μm": 0, "efficiency_of_an_ideal_solar_cell_0.5_μm_thick_by_direct_absorption_percent": 0.0}, "ground_state": {"method": "r²SCAN", "program": "dft", "energy_above_hull_meV_per_atom": 14, "magnetic_order": "none"}, "notes_on_the_results": {"notes": ["Every transition is moved up by 0.85 eV, which makes the least direct gap 3.98 eV, as in HSE06. The band gap in HSE06 is 3.93 eV, and without phonons nothing is absorbed between the two.", "The transition across r²SCAN's least direct gap, at a point near k = (0.21, 0, 0.24), is weak: its Kane energy 2|p|²/m is 0.30 eV, as a mean over polarisations. The first transition at that point whose mean Kane energy is 1 eV or more lies 2.12 eV higher.", "Some polarisation reaches 1 per μm at 3.98 eV, and at 4.25 eV all of them do, a spread of 0.27 eV. The first polarisation lies along b and the last at 49° from a, 90° apart.", "Up to 11 eV, the mean ε₂, smoothed by 0.1 eV, has peaks of 0.87 at 4.4 eV, 3.5 at 6.3 eV and 13 at 7.8 eV."]}, "run_times": {"this_property": ["HSE06 single point with band energies (6 atoms, 48 k-points, bands at 8 k-points): 7 s on 16 vCPUs (AMD EPYC).", "r²SCAN single point with independent-particle optics (6 atoms, 147 k-points, 57 bands, k·p interpolation between the k-points): 26 s on 4 vCPUs (Intel Xeon).", "r²SCAN single point with independent-particle optics (6 atoms, 147 k-points, 1 k-point for the optics, 22 empty bands): 9 s on 4 vCPUs (Intel Xeon).", "Together these used 4.2 vCPU-minutes."]}}